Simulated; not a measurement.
{"series": "Crystals in P4/mmm with 4 Cu, 1+2 Se and 1 X in the primitive cell: Hall coefficients", "what_changes": "the element X, and at times its site or the structure's type", "about": "These values are gathered from the members' own records, and the series may have further members that aren't given here. A pair of members is compared in the methods that have both. The methods disagree on it if two put it in opposite orders, each by more than any stated margin, and it's otherwise too close to tell if one is within that margin. Signs are counted likewise. A percentage is null where the mean size is within the margin. Agreement between methods doesn't show that they're right.", "quantities": [{"quantity": "the mean weak-field Hall coefficient at 295 K, for equal mean free paths, in 1e-10 m³/C", "methods_and_checks": ["Plane-wave PAW DFT, on perfect crystals at zero pressure, some of which may really be disordered, or stable only at another pressure or temperature. The main method is r²SCAN. Every method takes the main one's 0 K lattice. The transport is semiclassical, and the scattering isn't calculated: all states are assumed to have equal paths. The mean is a third of the Hall tensor's trace, and is negative for electrons. Our Hall coefficients missed their lab check, which was fixed beforehand for equal paths. In 15 nonmagnetic compounds at room temperature, two of them silicides and none an aluminide, the main method's differed from the measured ones by a median 59%, with one sign wrong, and 5 of 14 elements' signs were wrong too. For equal times the compounds' differed by 57%, with no sign wrong. With the phonons' own scattering they differed by 39%, with no sign wrong, in the 14 that gave a value. Most of the measurements are of films or were read off figures, and three doubtful ones were left out. Other studies of three of our worst misses, which we looked for only afterwards, differ from those used by up to tenfold and lie nearer to ours, so these figures may overstate our errors up to twofold."], "members": [{"member": "KCu4Se3 (P4/mmm)", "note": "In HSE06 the program warned of a possible lower state, with a gap or unpaired spins, though true metals can get that warning too. None was searched for. In r²SCAN its ρλ differs 4.6-fold between directions, so a polycrystal's Hall coefficient can lie far from this mean.", "r²SCAN": 10.0, "PBEsol": 10.0, "LAK": 9.73, "HSE06": 10.0, "r²SCAN with spin–orbit coupling": 10.3}, {"member": "RbCu4Se3 (P4/mmm)", "note": "In HSE06 the program warned of a possible lower state, with a gap or unpaired spins, though true metals can get that warning too. None was searched for. In r²SCAN its ρλ differs 5.5-fold between directions, so a polycrystal's Hall coefficient can lie far from this mean.", "r²SCAN": 11.7, "PBEsol": 12.3, "LAK": 11.5, "HSE06": 11.3, "r²SCAN with spin–orbit coupling": 12.1}, {"member": "CsCu4Se3 (P4/mmm)", "note": "In HSE06 the program warned of a possible lower state, with a gap or unpaired spins, though true metals can get that warning too. None was searched for. In r²SCAN its ρλ differs 5.6-fold between directions, so a polycrystal's Hall coefficient can lie far from this mean.", "r²SCAN": 10.1, "PBEsol": 11.8, "LAK": 10.6, "HSE06": 9.5, "r²SCAN with spin–orbit coupling": 10.2}, {"member": "TlCu4Se3 (P4/mmm)", "note": "In HSE06 the program warned of a possible lower state, with a gap or unpaired spins, though true metals can get that warning too. None was searched for. The mean Hall coefficient's sign depends on the scattering: r²SCAN's for equal paths is the opposite of that for equal times, and so may be wrong. In r²SCAN its ρλ differs 5.3-fold between directions, so a polycrystal's Hall coefficient can lie far from this mean.", "r²SCAN": 5.01, "PBEsol": 4.41, "LAK": 5.74, "HSE06": 4.81, "r²SCAN with spin–orbit coupling": 4.7}], "agreement": {"margin": 0.05, "all methods": {"on_each_member's_sign": {"agree": 4, "disagree": 0}, "on_each_pair's_order": {"agree": 5, "disagree": 1}}, "PBEsol against r²SCAN": {"on_each_member's_sign": {"agree": 4, "disagree": 0}, "on_each_pair's_order": {"agree": 6, "disagree": 0}, "mean_difference": 0.425, "mean_absolute_difference_as_percent_of_the_mean_size": 7.9, "mean_absolute_difference_in_changes_between_members_as_percent_of_their_mean_size": 37.2}, "LAK against r²SCAN": {"on_each_member's_sign": {"agree": 4, "disagree": 0}, "on_each_pair's_order": {"agree": 6, "disagree": 0}, "mean_difference": 0.19, "mean_absolute_difference_as_percent_of_the_mean_size": 4.6, "mean_absolute_difference_in_changes_between_members_as_percent_of_their_mean_size": 18.3}, "HSE06 against r²SCAN": {"on_each_member's_sign": {"agree": 4, "disagree": 0}, "on_each_pair's_order": {"agree": 5, "disagree": 1}, "mean_difference": -0.3, "mean_absolute_difference_as_percent_of_the_mean_size": 3.3, "mean_absolute_difference_in_changes_between_members_as_percent_of_their_mean_size": 9.9}, "r²SCAN with spin–orbit coupling against r²SCAN": {"on_each_member's_sign": {"agree": 4, "disagree": 0}, "on_each_pair's_order": {"agree": 5, "disagree": 1}, "mean_difference": 0.123, "mean_absolute_difference_as_percent_of_the_mean_size": 3.0, "mean_absolute_difference_in_changes_between_members_as_percent_of_their_mean_size": 11.6}}}, {"quantity": "the mean weak-field Hall coefficient at 295 K, for equal relaxation times, in 1e-10 m³/C", "methods_and_checks": ["Plane-wave PAW DFT, on perfect crystals at zero pressure, some of which may really be disordered, or stable only at another pressure or temperature. The main method is r²SCAN. Every method takes the main one's 0 K lattice. The transport is semiclassical, and the scattering isn't calculated: all states are assumed to have equal times. The mean is a third of the Hall tensor's trace, and is negative for electrons. Our Hall coefficients missed their lab check, which was fixed beforehand for equal paths. In 15 nonmagnetic compounds at room temperature, two of them silicides and none an aluminide, the main method's differed from the measured ones by a median 59%, with one sign wrong, and 5 of 14 elements' signs were wrong too. For equal times the compounds' differed by 57%, with no sign wrong. With the phonons' own scattering they differed by 39%, with no sign wrong, in the 14 that gave a value. Most of the measurements are of films or were read off figures, and three doubtful ones were left out. Other studies of three of our worst misses, which we looked for only afterwards, differ from those used by up to tenfold and lie nearer to ours, so these figures may overstate our errors up to twofold."], "members": [{"member": "KCu4Se3 (P4/mmm)", "note": "In HSE06 the program warned of a possible lower state, with a gap or unpaired spins, though true metals can get that warning too. None was searched for. In r²SCAN its ρλ differs 4.6-fold between directions, so a polycrystal's Hall coefficient can lie far from this mean.", "r²SCAN": 8.41, "PBEsol": 8.58, "LAK": 8.3, "HSE06": 8.5, "r²SCAN with spin–orbit coupling": 7.72}, {"member": "RbCu4Se3 (P4/mmm)", "note": "In HSE06 the program warned of a possible lower state, with a gap or unpaired spins, though true metals can get that warning too. None was searched for. In r²SCAN its ρλ differs 5.5-fold between directions, so a polycrystal's Hall coefficient can lie far from this mean.", "r²SCAN": 9.11, "PBEsol": 9.95, "LAK": 8.99, "HSE06": 9.08, "r²SCAN with spin–orbit coupling": 8.85}, {"member": "CsCu4Se3 (P4/mmm)", "note": "In HSE06 the program warned of a possible lower state, with a gap or unpaired spins, though true metals can get that warning too. None was searched for. In r²SCAN its ρλ differs 5.6-fold between directions, so a polycrystal's Hall coefficient can lie far from this mean.", "r²SCAN": 6.03, "PBEsol": 6.98, "LAK": 6.41, "HSE06": 5.16, "r²SCAN with spin–orbit coupling": 6.7}, {"member": "TlCu4Se3 (P4/mmm)", "note": "In HSE06 the program warned of a possible lower state, with a gap or unpaired spins, though true metals can get that warning too. None was searched for. The mean Hall coefficient's sign depends on the scattering: r²SCAN's for equal paths is the opposite of that for equal times, and so may be wrong. In r²SCAN its ρλ differs 5.3-fold between directions, so a polycrystal's Hall coefficient can lie far from this mean.", "r²SCAN": -1.76, "PBEsol": -3.24, "LAK": -0.761, "HSE06": -0.852, "r²SCAN with spin–orbit coupling": -1.69}], "agreement": {"margin": 0.05, "all methods": {"on_each_member's_sign": {"agree": 4, "disagree": 0}, "on_each_pair's_order": {"agree": 6, "disagree": 0}}, "PBEsol against r²SCAN": {"on_each_member's_sign": {"agree": 4, "disagree": 0}, "on_each_pair's_order": {"agree": 6, "disagree": 0}, "mean_difference": 0.12, "mean_absolute_difference_as_percent_of_the_mean_size": 13.6, "mean_absolute_difference_in_changes_between_members_as_percent_of_their_mean_size": 22.7}, "LAK against r²SCAN": {"on_each_member's_sign": {"agree": 4, "disagree": 0}, "on_each_pair's_order": {"agree": 6, "disagree": 0}, "mean_difference": 0.287, "mean_absolute_difference_as_percent_of_the_mean_size": 6.4, "mean_absolute_difference_in_changes_between_members_as_percent_of_their_mean_size": 11.0}, "HSE06 against r²SCAN": {"on_each_member's_sign": {"agree": 4, "disagree": 0}, "on_each_pair's_order": {"agree": 6, "disagree": 0}, "mean_difference": 0.0245, "mean_absolute_difference_as_percent_of_the_mean_size": 7.5, "mean_absolute_difference_in_changes_between_members_as_percent_of_their_mean_size": 15.6}, "r²SCAN with spin–orbit coupling against r²SCAN": {"on_each_member's_sign": {"agree": 4, "disagree": 0}, "on_each_pair's_order": {"agree": 6, "disagree": 0}, "mean_difference": -0.0525, "mean_absolute_difference_as_percent_of_the_mean_size": 6.7, "mean_absolute_difference_in_changes_between_members_as_percent_of_their_mean_size": 12.6}}}, {"quantity": "the transverse magnetoresistance at 295 K, in 10 T and for a path of 10 nm, in %", "methods_and_checks": ["Plane-wave PAW DFT, on perfect crystals at zero pressure, some of which may really be disordered, or stable only at another pressure or temperature. The main method is r²SCAN. Every method takes the main one's 0 K lattice. The transport is semiclassical, and the scattering isn't calculated: all states are assumed to have equal paths. It's a mean over three axes at right angles, and has no lab check."], "members": [{"member": "KCu4Se3 (P4/mmm)", "note": "In HSE06 the program warned of a possible lower state, with a gap or unpaired spins, though true metals can get that warning too. None was searched for.", "r²SCAN": 0.97, "PBEsol": 1.1, "LAK": 0.94, "HSE06": 0.81, "r²SCAN with spin–orbit coupling": 0.92}, {"member": "RbCu4Se3 (P4/mmm)", "note": "In HSE06 the program warned of a possible lower state, with a gap or unpaired spins, though true metals can get that warning too. None was searched for.", "r²SCAN": 0.79, "PBEsol": 0.95, "LAK": 0.75, "HSE06": 0.59, "r²SCAN with spin–orbit coupling": 0.74}, {"member": "CsCu4Se3 (P4/mmm)", "note": "In HSE06 the program warned of a possible lower state, with a gap or unpaired spins, though true metals can get that warning too. None was searched for.", "r²SCAN": 1.0, "PBEsol": 1.2, "LAK": 0.96, "HSE06": 0.93, "r²SCAN with spin–orbit coupling": 0.78}, {"member": "TlCu4Se3 (P4/mmm)", "note": "In HSE06 the program warned of a possible lower state, with a gap or unpaired spins, though true metals can get that warning too. None was searched for.", "r²SCAN": 1.4, "PBEsol": 1.6, "LAK": 1.4, "HSE06": 1.3, "r²SCAN with spin–orbit coupling": 1.4}], "agreement": {"margin": 0.01, "all methods": {"on_each_member's_sign": {"agree": 4, "disagree": 0}, "on_each_pair's_order": {"agree": 5, "disagree": 1}}, "PBEsol against r²SCAN": {"on_each_member's_sign": {"agree": 4, "disagree": 0}, "on_each_pair's_order": {"agree": 6, "disagree": 0}, "mean_difference": 0.173, "mean_absolute_difference_as_percent_of_the_mean_size": 16.6, "mean_absolute_difference_in_changes_between_members_as_percent_of_their_mean_size": 13.4}, "LAK against r²SCAN": {"on_each_member's_sign": {"agree": 4, "disagree": 0}, "on_each_pair's_order": {"agree": 6, "disagree": 0}, "mean_difference": -0.0275, "mean_absolute_difference_as_percent_of_the_mean_size": 2.6, "mean_absolute_difference_in_changes_between_members_as_percent_of_their_mean_size": 7.0}, "HSE06 against r²SCAN": {"on_each_member's_sign": {"agree": 4, "disagree": 0}, "on_each_pair's_order": {"agree": 6, "disagree": 0}, "mean_difference": -0.132, "mean_absolute_difference_as_percent_of_the_mean_size": 12.7, "mean_absolute_difference_in_changes_between_members_as_percent_of_their_mean_size": 24.2}, "r²SCAN with spin–orbit coupling against r²SCAN": {"on_each_member's_sign": {"agree": 4, "disagree": 0}, "on_each_pair's_order": {"agree": 5, "disagree": 1}, "mean_difference": -0.08, "mean_absolute_difference_as_percent_of_the_mean_size": 7.7, "mean_absolute_difference_in_changes_between_members_as_percent_of_their_mean_size": 35.5}}}]}